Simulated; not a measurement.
{"formula": "Pr2Co15Ga2", "space_group": "R-3m", "property": "orbital make-up of the electronic states", "method": {"name": "r²SCAN, with Löwdin's projections of the states", "program": "our DFT code", "known_error": "In our tests on 61 crystals, our DFT code and VASP agreed within 0.05 eV on a centre and 1 point on a share nine times in ten, but another choice of orbitals often changes a share by 10 to 60% of itself, and typically moves a centre by 0.1 eV, or by 0.3 for an early metal's d and 0.7 for a metal's p."}, "notes": ["Our DFT code projects the states on free atoms' orbitals, made orthogonal by Löwdin's method, and our own script averages over energy, so counts and shares are approximate.", "A shell's centre is the mean energy of the middle 80% of its filled states, over all its element's atoms, and its marks are the means around their 10% and 90% points. Its count includes its share of the bonds, so a formally empty shell has one too.", "Energies are from the Fermi level, and states are counted down to −12 eV, or −17 for Pr 5d, Ga 4s and Ga 4p. A shell may have gaps between its marks, so its centre is a mean and needn't be a level. Weight in a distant band can pull a mark far out, and the centre too.", "Densities of states are of both spins, and are converged to about 5%, except beside narrow peaks and in dips. Those at the Fermi level are averaged over about 0.1 eV, so beside a steep edge they take in its tail.", "The rest of the states lies in shells that aren't named, such as most elements' outer s, or in no orbital, as between the atoms. Most metals' empty p shells aren't projected on, so their neighbours' counts and shares take in part of that weight.", "The d shell of Pr is wide enough to take in part of the neighbours' states, so its weight in the filled states and at the Fermi level can be too high.", "The remaining notes are on the crystal's structure and ground state.", "Pr is calculated as trivalent, with its 4f electrons held in the core, so their moment and levels are left out. Its PAW file is pslibrary's, regenerated with an added f projector that was set by agreement with VASP.", "r²SCAN puts the magnetic metals Cr, Fe and Co too low in energy beside many of their compounds, so one that has been made can seem unstable, most of all where that element is among its competing phases.", "r²SCAN can give a metal moments that are too large, or that the real one lacks, and can choose the wrong order."], "structure": {"cell": {"a": 8.429, "c": 12.337}, "sites": [["Pr", "6c", 0, 0, 0.3516], ["Co", "9d", 0.5, 0, 0.5], ["Co", "18f", 0.2824, 0, 0], ["Co", "18h", 0.1666, 0.8334, 0.1819], ["Ga", "6c", 0, 0, 0.1042]], "relaxed_in": "r²SCAN", "starting_structure": "a calculated one from the Materials Project"}, "values": {"filled_shells": {"Pr 5d": {"electrons_per_atom": 2.6, "centre_eV": -2.68, "lower_mark_eV": -5.2, "upper_mark_eV": -0.6}, "Co 3d": {"electrons_per_atom": 7.8, "centre_eV": -2.61, "lower_mark_eV": -4.5, "upper_mark_eV": -0.8}, "Ga 4s": {"electrons_per_atom": 1.3, "centre_eV": -7.46, "lower_mark_eV": -10.1, "upper_mark_eV": -1.8}, "Ga 4p": {"electrons_per_atom": 2.6, "centre_eV": -4.38, "lower_mark_eV": -7.3, "upper_mark_eV": -1.1}}, "states_at_the_fermi_level_per_eV_per_atom": 0.66, "mean_states_per_eV_per_atom_in_ranges_from_the_fermi_level": {"−1.5 to 0 eV": 0.96, "−0.3 to 0 eV": 0.84, "0 to 0.3 eV": 0.68, "0 to 1.5 eV": 1.02}, "shares_at_the_fermi_level_percent": {"Co 3d": 79, "Pr 5d": 6, "Ga 4p": 4, "Ga 4s": 1, "the rest": 10}, "states_at_the_fermi_level_per_eV_per_atom_of_its_element": {"Pr 5d": 0.37, "Co 3d": 0.66, "Ga 4s": 0.039, "Ga 4p": 0.27}}, "ground_state": {"method": "r²SCAN", "program": "our DFT code", "energy_above_hull_meV_per_atom": 119, "magnetic_order_without_4f_moments": "ferromagnetic"}, "notes_on_the_results": {"notes": ["Within 1.5 eV of the Fermi level the density of states, per eV and atom and averaged over about 0.1 eV, is highest (1.62) at +0.80 eV. It stays above half of that from +0.33 to +1.38 eV. Within 1.5 eV of the Fermi level it is lowest (0.61) at +0.10 eV."]}, "run_times": {"this_property": ["Our DFT code, r²SCAN single point with density of states (19 atoms, 6×6×6 k-mesh, 11×11×11 k-mesh for the density of states, spin-polarised): 86 s on 16 vCPUs (AMD EPYC)."]}}